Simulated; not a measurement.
{"formula": "AuSn", "space_group": "P6_3/mmc", "property": "dilute substitutional solute", "of": {"solute": "Cu"}, "method": {"name": "r²SCAN supercell, relaxed in a fixed cell and corrected for its strain", "program": "dft", "known_error": "In pure non-magnetic metals, plain r²SCAN missed 22 measured heats of solution by 0.13 eV on average and up to 0.5, 32 changes of volume by 0.6 Å³ and up to 3.8, with transition metals' the worst, and 18 bindings with a vacancy by 0.07 eV and up to 0.2, and all three heats at saturation were 0.3 to 0.7 eV too high; no compound was checked."}, "notes": ["One atom of Cu took the place of one of Au or Sn in a supercell of 48 atoms that repeats every 10.4 Å, and the atoms were relaxed in the fixed cell. Each of two unlike sites was calculated.", "No site between the atoms was calculated. Each relaxation kept its starting symmetry, so a lower form with less would have been missed. Zero-point motion and the entropy of vibrations are left out.", "The values leave out spin–orbit coupling."], "values": {"replaces": "Au", "heat_of_solution_from_its_element_eV": 0.11, "chemical_potential_of_the_replaced_atom_for_that_heat_from_its_element_eV": -0.21, "heat_of_solution_at_saturation_eV": 0.11, "change_of_volume_Å3_per_solute_atom": -9.0}, "structure": {"cell": {"a": 4.355, "c": 5.602}, "sites": [["Au", "2a", 0, 0, 0], ["Sn", "2c", "1/3", "2/3", 0.25]], "relaxed_in": "r²SCAN", "starting_structure": "a measured one from the Crystallography Open Database"}, "ground_state": {"method": "r²SCAN", "program": "dft", "energy_above_hull_meV_per_atom": 0, "magnetic_order": "none"}, "notes_on_the_results": {"notes": ["Its heat of solution on Au is 0.11 eV, counted from fcc Cu (space group Fm-3m). That is for the growth of the host that favours the solute most, with a chemical potential, counted from the element at 0 K, of −0.21 eV for Au, in equilibrium with solid Au₂Sn₃ from our own calculations. It would be 0.49 eV on Sn, in the growth that favours each. None of the compounds of Cu that were calculated would form first in that growth, so the heat at saturation is the same. The higher that is, the less dissolves.", "Relaxing moves the nearest atoms: 2 Au by 0.13 Å inwards on average; 6 Sn by 0.09 Å inwards on average. By the cell's stress and the host's bulk modulus, each atom of Cu would shrink the crystal by 9.0 Å³, or 39% of a mean atom's volume. For the fixed cell's strain, 0.01 eV has been taken off its energy there. The Cu has next to no moment."]}, "run_times": {"this_property": ["Choice of a supercell: 3 s on 16 vCPUs (Intel Xeon).", "r²SCAN single point, 3 runs (4 atoms, 1,536 k-points): 12 to 15 s each on 4 vCPUs (AMD EPYC), summing to 41 s.", "r²SCAN single point, 4 runs (48 atoms): from 39 s (3×3×3 k-mesh, spin-polarised) to 2.2 min (128 k-points) on 16 vCPUs (AMD EPYC), summing to 5.0 min.", "r²SCAN relaxation in a fixed cell, 4 runs (48 atoms, 3×3×3 k-mesh): from 26 s to 90 s (both of those: 4 steps) on 16 vCPUs (AMD EPYC), summing to 3.2 min.", "Together these used 2.3 vCPU-hours.", "Its runs, timed or not, include those on the perfect crystal, but not any shared ones behind its elements' energies and its competing phases."]}}